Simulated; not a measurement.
{"formula": "C11H17NO4", "space_group": "Cc", "property": "electric field gradients and quadrupole couplings", "method": {"name": "r²SCAN+rVV10", "program": "dft", "known_error": "In our tests on 74 crystals, 83 quadrupole couplings of various elements lay typically 10% from the measured ones, and within 25% four times in five, though small ones can be far off."}, "notes": ["The gradients are for atoms at rest. Vzz is the tensor's principal value of largest size. A coupling is the size of eQVzz/h, for the isotope's tabulated quadrupole moment Q (Stone, IAEA, INDC(NDS)-0833, 2021). A site's number counts its element's sites in the structure's order.", "Our tests had no ²H, and no ¹⁴N in a molecule. Where water or a CH₃, NH₃ or NH₄ group turns, a measured coupling is an average, and can be far smaller.", "The remaining notes are on the crystal's structure and ground state.", "In a crystal of molecules, the gap in r²SCAN+rVV10 was typically 35 to 45% narrower than by G₀W₀ in our tests."], "caution": "Some of these results are doubtful; see the notes after them.", "values": {"sites": {"C1": {"Vzz_1e21_V_per_m2": 0.71, "asymmetry": 0.28}, "C2": {"Vzz_1e21_V_per_m2": 0.64, "asymmetry": 0.35}, "C3": {"Vzz_1e21_V_per_m2": -1.26, "asymmetry": 0.65}, "C4": {"Vzz_1e21_V_per_m2": 0.82, "asymmetry": 0.43}, "C5": {"Vzz_1e21_V_per_m2": 2.31, "asymmetry": 0.8}, "C6": {"Vzz_1e21_V_per_m2": 3.82, "asymmetry": 0.8}, "C7": {"Vzz_1e21_V_per_m2": 2.62, "asymmetry": 0.2}, "C8": {"Vzz_1e21_V_per_m2": -1.08, "asymmetry": 0.05}, "C9": {"Vzz_1e21_V_per_m2": 5.36, "asymmetry": 0.03}, "C10": {"Vzz_1e21_V_per_m2": -1.4, "asymmetry": 0.52}, "C11": {"Vzz_1e21_V_per_m2": 0.88, "asymmetry": 0.29}, "H1": {"Vzz_1e21_V_per_m2": 2.84, "asymmetry": 0.02, "isotope": "2H", "quadrupole_coupling_size_MHz": 0.196, "highest_NQR_line_MHz": 0.148}, "H2": {"Vzz_1e21_V_per_m2": 2.79, "asymmetry": 0.04, "isotope": "2H", "quadrupole_coupling_size_MHz": 0.193, "highest_NQR_line_MHz": 0.147}, "H3": {"Vzz_1e21_V_per_m2": 3.22, "asymmetry": 0.21, "isotope": "2H", "quadrupole_coupling_size_MHz": 0.222, "highest_NQR_line_MHz": 0.179}, "H4": {"Vzz_1e21_V_per_m2": 2.83, "asymmetry": 0.03, "isotope": "2H", "quadrupole_coupling_size_MHz": 0.196, "highest_NQR_line_MHz": 0.148}, "H5": {"Vzz_1e21_V_per_m2": 2.77, "asymmetry": 0.04, "isotope": "2H", "quadrupole_coupling_size_MHz": 0.191, "highest_NQR_line_MHz": 0.145}, "H6": {"Vzz_1e21_V_per_m2": 2.79, "asymmetry": 0.04, "isotope": "2H", "quadrupole_coupling_size_MHz": 0.193, "highest_NQR_line_MHz": 0.146}, "H7": {"Vzz_1e21_V_per_m2": 2.79, "asymmetry": 0.05, "isotope": "2H", "quadrupole_coupling_size_MHz": 0.193, "highest_NQR_line_MHz": 0.147}, "H8": {"Vzz_1e21_V_per_m2": 2.8, "asymmetry": 0.03, "isotope": "2H", "quadrupole_coupling_size_MHz": 0.193, "highest_NQR_line_MHz": 0.146}, "H9": {"Vzz_1e21_V_per_m2": 2.77, "asymmetry": 0.04, "isotope": "2H", "quadrupole_coupling_size_MHz": 0.191, "highest_NQR_line_MHz": 0.145}, "H10": {"Vzz_1e21_V_per_m2": 2.75, "asymmetry": 0.04, "isotope": "2H", "quadrupole_coupling_size_MHz": 0.19, "highest_NQR_line_MHz": 0.144}, "H11": {"Vzz_1e21_V_per_m2": 2.74, "asymmetry": 0.04, "isotope": "2H", "quadrupole_coupling_size_MHz": 0.19, "highest_NQR_line_MHz": 0.144}, "H12": {"Vzz_1e21_V_per_m2": 2.83, "asymmetry": 0.02, "isotope": "2H", "quadrupole_coupling_size_MHz": 0.195, "highest_NQR_line_MHz": 0.147}, "H13": {"Vzz_1e21_V_per_m2": 2.14, "asymmetry": 0.15, "isotope": "2H", "quadrupole_coupling_size_MHz": 0.148, "highest_NQR_line_MHz": 0.116}, "H14": {"Vzz_1e21_V_per_m2": 2.8, "asymmetry": 0.05, "isotope": "2H", "quadrupole_coupling_size_MHz": 0.194, "highest_NQR_line_MHz": 0.147}, "H15": {"Vzz_1e21_V_per_m2": 2.8, "asymmetry": 0.05, "isotope": "2H", "quadrupole_coupling_size_MHz": 0.194, "highest_NQR_line_MHz": 0.148}, "H16": {"Vzz_1e21_V_per_m2": 2.75, "asymmetry": 0.03, "isotope": "2H", "quadrupole_coupling_size_MHz": 0.19, "highest_NQR_line_MHz": 0.144}, "H17": {"Vzz_1e21_V_per_m2": 2.76, "asymmetry": 0.03, "isotope": "2H", "quadrupole_coupling_size_MHz": 0.191, "highest_NQR_line_MHz": 0.144}, "O1": {"Vzz_1e21_V_per_m2": 12.0, "asymmetry": 0.12, "isotope": "17O", "quadrupole_coupling_size_MHz": 7.44, "highest_NQR_line_MHz": 2.23}, "O2": {"Vzz_1e21_V_per_m2": 16.1, "asymmetry": 0.37, "isotope": "17O", "quadrupole_coupling_size_MHz": 9.94, "highest_NQR_line_MHz": 2.91}, "O3": {"Vzz_1e21_V_per_m2": -13.9, "asymmetry": 0.22, "isotope": "17O", "quadrupole_coupling_size_MHz": 8.61, "highest_NQR_line_MHz": 2.56}, "O4": {"Vzz_1e21_V_per_m2": -11.5, "asymmetry": 0.94, "isotope": "17O", "quadrupole_coupling_size_MHz": 7.13, "highest_NQR_line_MHz": 1.9}, "N": {"Vzz_1e21_V_per_m2": -8.82, "asymmetry": 0.24, "Vzz_axis": "at 85° to the line to its nearest atom, an H", "isotope": "14N", "quadrupole_coupling_size_MHz": 4.36, "highest_NQR_line_MHz": 3.54}}}, "structure": {"cell": {"a": 5.982, "b": 17.677, "c": 10.826, "beta": 91.33}, "sites": [["C", "4a", 0, 0.0138, 0], ["C", "4a", 0.0095, 0.3009, 0.8348], ["C", "4a", 0.0471, 0.0482, 0.8711], ["C", "4a", 0.1081, 0.1803, 0.2783], ["C", "4a", 0.1249, 0.3491, 0.2528], ["C", "4a", 0.178, 0.0218, 0.5783], ["C", "4a", 0.2915, 0.4455, 0.3901], ["C", "4a", 0.2956, 0.4731, 0.9404], ["C", "4a", 0.3159, 0.2266, 0.2541], ["C", "4a", 0.3463, 0.4169, 0.5235], ["C", "4a", 0.3786, 0.2271, 0.1188], ["H", "4a", -0.0328, 0.198, 0.2202], ["H", "4a", 0.0333, 0.2413, 0.6064], ["H", "4a", 0.0225, 0.457, 0.2609], ["H", "4a", 0.0549, 0.3578, 0.8053], ["H", "4a", 0.0639, 0.1844, 0.3754], ["H", "4a", 0.101, 0.0075, 0.8025], ["H", "4a", 0.1418, 0.1009, 0.8706], ["H", "4a", 0.1542, 0.264, 0.8251], ["H", "4a", 0.1462, 0.1213, 0.2578], ["H", "4a", 0.1621, 0.4575, 1.0026], ["H", "4a", 0.2161, 0.4252, 0.5912], ["H", "4a", 0.2468, 0.252, 0.061], ["H", "4a", 0.2925, 0.1205, 0.6247], ["H", "4a", 0.3343, 0.4288, 0.8744], ["H", "4a", 0.4283, 0.362, 0.5304], ["H", "4a", 0.4043, 0.1687, 0.0894], ["H", "4a", 0.4638, 0.1969, 0.4317], ["O", "4a", 0.1586, 0.096, 0.581], ["O", "4a", 0.2861, 0.3054, 0.2986], ["O", "4a", 0.329, 0.0135, 0.1309], ["O", "4a", 0.4856, 0.1708, 0.6728], ["N", "4a", 0.1255, 0.4188, 0.3039]], "relaxed_in": "r²SCAN+rVV10", "starting_structure": "a measured one from the Crystallography Open Database"}, "ground_state": {"method": "r²SCAN+rVV10", "program": "dft", "energy_above_hull_meV_per_atom": 187, "magnetic_order": "none"}, "notes_on_the_results": {"notes": ["By Löwdin's projections, N's p orbital along the axis of Vzz holds 1.65 electrons, and the two across it 1.23 each on average. These counts move charge from anions to cations, so they compare only between sites with like neighbours, and to about 0.03 electron. In our tests such counts followed large changes of a gradient, but not always those of about 10%.", "Where the asymmetry is near 1, Vzz's sign and axis say little.", "The remaining notes are on the crystal's structure and ground state.", "Its volume ends 9% smaller than in the measured structure from which it began. The calculation leaves out thermal and zero-point expansion."]}, "run_times": {"this_property": ["r²SCAN+rVV10 single point with electric field gradients (66 atoms, 81 k-points): 39 s on 16 vCPUs (Intel Xeon).", "r²SCAN+rVV10 single point (66 atoms, 81 k-points): 44 s on 16 vCPUs (AMD EPYC).", "Together these used 22 vCPU-minutes."]}}